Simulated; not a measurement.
{"property": "structure and energy of a dislocation's core", "host": "Mo", "host_structure": "bcc", "dislocation": "1/2⟨111⟩ edge dislocation", "burgers_vector": "1/2⟨111⟩, 2.71 Å long", "line": "⟨112⟩", "glide_plane": "{110}", "series": "The 1/2⟨111⟩ edge dislocation by host and by form, and the dislocations of Mo.", "cell": "A periodic cell of 609 atoms, 7.7 Å long along the line, has two straight dislocations of opposite sign. Each lies 24 Å from the nearest other, and the cell was strained to cancel its mean normal stresses across the line, which leaves shear stresses of up to 0.1 GPa.", "method": "Plane-wave PAW DFT, at 0 K, with no vibrations or spin–orbit coupling. Every run has a cutoff of 330 eV (the middle of its fade, and below the program's default for many elements) and Gaussian smearing of 0.25 eV. PBEsol relaxed the structures, at its own lattice. The values in r²SCAN and RPBE are single points on those, scaled to each one's own volume. Each supercell's energy follows the DFT code's search for lower electronic states, magnetic ones included. Forces are under 0.005 eV/Å on a 1×1×2 k-mesh that is shifted by a quarter step. The final energies are on eighteen shifted meshes, of 1×1×4 in PBEsol, r²SCAN and RPBE. Their mean stands for one with 3×3 points across the line, and four times as many along it as each has.", "search": "Classical potentials, fitted to other crystals of this sort or to this one, relaxed 60 starts from elasticity, some after heating. DFT relaxed 2 of their lowest results. Only neutral cells of this period were tried.", "definition": "Energies are for each Å of one dislocation, as the mean of the two. The excess is over the same atoms in the perfect crystal, and depends on this cell. The core's energy is that less the array's anisotropic elastic energy, such that a lone dipole of width d along x has 2 E_core + 2 K ln(d/b). So it depends on the choice of b as the core's radius. The excess volume is the cell's over the crystal's for the same atoms, at the crystal's length along the line. It includes the change that would cancel the final meshes' mean normal stresses across the line, by linear elasticity.", "known_errors": "Three cores were compared with electron micrographs, within a check that failed on semiconductors. r²SCAN makes Al's Lomer core compact, as seen. In PBEsol, Ti's prismatic edge is 7% too narrow, and the partials of Al's 60° dislocation are 24% too far apart (18–36% by other fits, with 30% allowed). Energies, bond lengths and all other cores, including every bcc one, are unchecked. In 24 cores of bcc metals, a cell with about a third fewer atoms changed the core's energy by 0.02 eV/Å (4%) on average. Those tests of size had coarser k-meshes. The structure and its widths are from the relaxation's coarse mesh. In 58 tests of r²SCAN, PBEsol and RPBE on small cells, these settings gave forces within 0.5% of those at 600 eV with the default cores.", "excess_energy_eV_per_ang": {"PBEsol": 1.653, "r²SCAN": 1.685, "RPBE": 1.541}, "agreement": "They span 0.144 eV/Å, or 9% of their mean size.", "in_PBEsol": {"core_energy_eV_per_ang": 0.592, "elastic_energy_eV_per_ang": 1.062, "prefactor_K_eV_per_ang": 0.646, "excess_volume_ang3_per_ang": 2.8, "crystal": {"lattice_ang": {"a": 3.13}, "stiffness_GPa": {"C11": 494, "C12": 172, "C44": 106}}}, "structure_in_PBEsol": {"about": "z is along the line, and y normal to {110}. The atoms nearest to a core are given as element, x, y and z in Å from its middle, and Löwdin charge in e (less the cell's mean).", "cell_ang": [[39.47, 0.0, 0.0], [0.48, 30.99, -2.56], [0.0, 0.0, 7.67]], "one of the two cores": {"atoms_unlike_the_crystal's_by_common_neighbour_analysis_in_7.67_ang_of_line": {"other": 12}, "least_and_greatest_Voronoi_volume_percent_over_the_crystal's": [-4.9, 15.5], "x_ang_at_which_the_edge_component's_slip_reaches_10_25_50_75_and_90_percent": [-6.1, -2.6, 0.0, 2.5, 6.1], "atoms": ["Mo -0.17 -0.63 5.10 -0.05", "Mo 0.63 -0.63 0.02 -0.05", "Mo -0.98 -0.62 2.52 -0.04", "Mo 1.46 -0.60 2.60 -0.04", "Mo 0.37 1.75 6.40 0.01", "Mo -1.81 -0.58 7.61 -0.04", "Mo -0.85 1.75 3.81 0.01", "Mo 1.48 1.76 1.32 0.01", "Mo 2.28 -0.55 5.17 -0.03", "Mo -1.90 1.77 1.23 0.01", "Mo -2.63 -0.52 5.05 -0.03", "Mo -0.18 -2.87 1.27 0.00", "Mo 0.68 -2.86 3.84 0.00", "Mo -1.04 -2.85 6.38 0.00", "Mo 2.48 1.79 3.88 0.00", "Mo 3.11 -0.48 0.05 -0.02", "Mo 1.54 -2.83 6.39 0.00", "Mo -1.90 -2.82 3.82 0.00", "Mo -2.89 1.81 6.34 0.00", "Mo -3.46 -0.44 2.51 -0.01", "Mo 2.40 -2.80 1.28 0.00", "Mo 0.28 3.82 2.55 -0.01", "Mo -0.69 3.83 0.00 -0.01", "Mo 3.46 1.83 6.43 0.00", "Mo -2.76 -2.77 1.27 0.00", "Mo 3.95 -0.41 2.59 -0.01", "Mo 1.26 3.85 5.11 0.00", "Mo -1.68 3.86 5.11 0.00", "Mo 3.26 -2.75 3.84 0.00", "Mo -3.86 1.86 3.80 0.00", "Mo -4.31 -0.38 7.64 -0.01", "Mo 2.26 3.89 0.01 0.01", "Mo -3.62 -2.72 6.38 0.00", "Mo -2.67 3.92 2.54 0.01", "Mo 4.42 1.88 1.31 0.00", "Mo 4.80 -0.35 5.13 0.00", "Mo 4.11 -2.69 6.39 0.00", "Mo -0.19 -5.07 5.11 -0.01", "Mo 3.23 3.94 2.57 0.01", "Mo 0.69 -5.06 7.66 -0.01"]}}, "run_times": ["PBEsol relaxations of a clean dipole's atoms and cell, in the DFT code, 2 runs (609 atoms): 275 to 302 s each on one H100.", "PBEsol single point of a clean dipole, with a search for lower electronic states, in the DFT code, 18 runs (609 atoms): 128 to 138 s each on one H100.", "r²SCAN single point of a clean dipole, with a search for lower electronic states, in the DFT code, 18 runs (609 atoms): 271 to 306 s each on one H100.", "RPBE single point of a clean dipole, with a search for lower electronic states, in the DFT code, 18 runs (609 atoms): 130 to 151 s each on one H100."]}